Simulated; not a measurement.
{"title": "HF adding across the Si–N back bond (to *NH) of (*N)₂(*NH)SiH, with H₂O as the proton's relay, on β-Si₃N₄(0001) with 6.0 Si–H and 6.0 NH per nm²", "sort": "addition across a back bond", "process": "chemical etching, by neutral molecules or atoms in a vacuum, with no ions, light or solvent", "equation": "(*N)₂(*NH)SiH + HF(g) + H₂O(g) → (*N)₂SiHF···*NH₂ + H₂O(g)", "notation": "A star marks an atom that is bound to the rest of the solid, a dot a dangling bond, and (g) one molecule or atom in the gas.", "surface": "β-Si₃N₄(0001) with 6.0 Si–H and 6.0 NH per nm².", "molecules": ["HF, hydrogen fluoride", "H₂O, water"], "series": [{"series": "A molecule breaks one of a surface atom's bonds (the etchant: HF; the surface: β-Si₃N₄(0001) with 6.0 Si–H and 6.0 NH per nm²; the site: 1; the bond: to *NH (a back bond); the atom's end groups: H; the atom's bonds to the solid: 3)", "what_changes": "the proton's relay", "here": "H₂O"}, {"series": "A molecule breaks one of a surface atom's bonds (the etchant: HF; the proton's relay: H₂O; the surface: β-Si₃N₄(0001) with 6.0 Si–H and 6.0 NH per nm²; the site: 1; the atom's end groups: H; the atom's bonds to the solid: 3; the kind of bond: one to the solid)", "what_changes": "the bond", "here": "to *NH (a back bond)"}, {"series": "A molecule breaks one of a surface atom's bonds (the etchant: HF; the proton's relay: H₂O; the atom's end groups: H; the atom's bonds to the solid: 3; the kind of bond: one to the solid)", "what_changes": "the surface and its site, and where an atom has unlike bonds the one that breaks", "here": "β-Si₃N₄(0001) with 6.0 Si–H and 6.0 NH per nm²; site 1; (*N)₂(*NH)SiH; bond to *NH (a back bond)"}], "method": {"slab": "The slab was cut from the bulk crystal, with five atomic planes. Its lowest layers are held at the bulk's places, and their cut bonds are capped with H. Its top was annealed with the learned potential PET-MAD-S 1.6, and r²SCAN+rVV10 then chose among several forms. For this record DFT relaxed all but the 60 held atoms of the slab's 141 (Si₄₅N₆₀H₃₆), in a periodic cell of 13.16 by 13.16 Å at 120° (1.50 nm²) that is 22.5 Å high. The cell's sides and the held atoms' places were set beforehand, with our DFT code, another plane-wave PAW code.", "dft": "Plane-wave PAW DFT in VASP 6.6.1, with a cutoff of 500 eV, the Γ point alone, Gaussian smearing of 0.01 eV and a dipole correction. Each gas is one molecule in a box, at the same cutoff. The PAW datasets are VASP's F_GW_new, H_GW, N_GW_new, O_GW_new and Si, whose projectors are applied in real space on slabs. Structures were converged on r²SCAN+rVV10's own forces, to 0.03 eV/Å unless a doubt says otherwise, by our optimiser, in which a learned potential only chooses the next point. Each energy is then a single point from a fresh start, with its total moment held at a whole number. Where a closed shell on a slab had orbitals that polarise easily, or a narrow gap, a start with opposed moments was tried too, and a triplet if that won, if the gap was narrow or, in r²SCAN+rVV10, if one atom had filled and empty levels close together. A molecule with a small gap was tried at other total moments. Other methods began from r²SCAN+rVV10's moments, and on a slab kept an open shell's total. The lowest state is given, and that search can miss a lower one. The values in HSE06-D3(BJ), rev-vdW-DF2 and RPBE are such single points on r²SCAN+rVV10's structures, and not those methods' own minima or saddles. RPBE has no dispersion term, so can put a state that dispersion binds, as it does a large adsorbed molecule, far too high. Short launches in RPBE start each run, seed its spins, and print the charges of r²SCAN+rVV10's orbitals, which they then hold still. Their energies and forces, of which VASP can warn, aren't used. HSE06's exact exchange is on VASP's coarser grid (PRECFOCK = Fast), which by an estimate puts about 1% of such cases off by 0.02 to 0.05 eV, or over 10% of a small value.", "search": "Paths were searched with the potential PET-MAD (PET-MAD-S 1.6, learned from r²SCAN without spin), with D3(BJ) added. From 1 choice of reacting atoms it relaxed 152 poses with the bonds half made, tried to climb from 2 of them to saddles, and drove the bonds from 42 other starts, and found 1 path. 3 of the lowest paths were then tried in DFT. The record gives one that runs downhill from the gas if there is one, and otherwise the lowest, preferring those without side reactions. Each saddle has a negative curvature in DFT, and was followed down on both sides. A lower path, or another reaction altogether, may exist. Any barrier between the gas and the path's start wasn't searched for in DFT. Beside those counts, a second search from 22 new starts, with another learned potential, offered DFT two further paths. The lowest product was also sought by a second search, from new starts. Adsorbed forms were then sought again, by 234 relaxations on PET-MAD, this time also keeping those in which a proton passes to a base. DFT relaxed none of the new forms.", "clusters": "A value “on a cluster” is the slab's in HSE06-D3(BJ), plus the named method's less HSE06-D3(BJ)'s on H12FN3OSi2, which is cut from each structure around the reacting atoms, with H on its 7 cut bonds. A gas is its own cluster. Those runs are PySCF's, all-electron and scalar-relativistic (X2C), with density fitting and no counterpoise correction. The functionals are in x2c-TZVPPall with added diffuse functions, and the VV10 and rVV10 terms are evaluated on densities that were converged without them. CCSD(T) is on restricted Hartree–Fock orbitals in x2c-TZVPPall, with a frozen core, and without the empty natural orbitals that MP2 and HSE06 hardly fill. MP2 adds those orbitals and the step to x2c-QZVPPall with diffuse functions, without extrapolating. Whatever the cluster leaves out, such as most of a molecule's binding by dispersion, stays the hybrid's. As a test of the cut, the change from r²SCAN+rVV10 to HSE06-D3(BJ) in the barrier differs by 0.02 eV between cluster and slab, or 2% of that value. In six steps of deposition, ωB97M-V's values on a cluster lay a mean 0.07 eV (6%) from its values on the whole slab in our DFT code, mostly binding more, and 0.19 eV (25%) for one adsorption.", "zero_point_terms": "They are harmonic, from the vibrations of 12 atoms at and around the reacting bonds, with all the others held. DFT's are from central differences of 0.03 Å, which soften the turning of an X–H, so that a free H₂'s or HF's reads up to about 200i cm⁻¹. "}, "known_errors": ["Where 17 saddles from the same search were set against experiments, mostly for small molecules on silicon and metals, r²SCAN+rVV10's energy from the gas was off by 0.38 eV on average (70% of their mean size), and too low in 16. Against seven measured activation energies of eliminations from silanes, halodisilanes and germanes in the gas, r²SCAN+rVV10 with zero-point terms was off by 0.18 eV on average (8%), and missed our mark on the changes between like reactions (0.28 eV off, or about 100% of their mean size). On those molecules ωB97M-V (7%) and CCSD(T) (5%) met our marks. The highest step of one atom's removal didn't predict the measured activation energies of eight whole etches of Si and SiO₂, and missed our mark. Three of those, all by halogens or their atoms, had a stage for which no path to a stable product was found, and the other five were off by 0.8 eV on average (about 80%). These checks, and any counts of repeated searches, are from calculations in our DFT code, another code. The quickest 26 of 28 steps that were searched afresh in both codes had the same sort of outcome, though in one a search found only a part of the path. Their r²SCAN+rVV10 barriers and other energies differed by a mean 0.018 eV (under 2%), and by at most 0.05 eV but for two reaction energies (0.13 and 0.28 eV), whose searches probably found different products. The other 2 weren't compared.", "In a random 44 steps with a whole barrier, a harder search from another seed moved that by a mean 0.04 eV (3%), and lowered no highest saddle by over 0.05 eV, but in two it found only a barrier 0.3 or 0.5 eV (5 or 48%) higher. Of eight with a partial or stray path, it lowered one by 1.05 eV (75% of those barriers' mean). Of 11 with no barrier, it gave a saddle in one. ", "Energies are electronic ones, extrapolated to no smearing, with no zero-point, thermal or entropy terms and no spin–orbit coupling. They hold for this slab and coverage, and the slab's size wasn't varied for this case.", "A lower adsorbed form may still lie nearby. "], "doubts": ["The crystal's own narrow channels run straight through the slab, to its held back.", "Some of these results are doubtful; see the notes after them."], "reacting_bonds": {"mechanism_searched": "The reacting Si atom gains F, and its N gains H. The proton goes by way of H₂O, which takes it and gives up one of its own. The learned potential found no product in which those two stay apart, so they may keep a dative bond (···).", "site_and_mechanism": "by a relay", "bonds_to_form": ["Si85–F142", "O144–H143", "N99–H145"], "bonds_to_break": ["F142–H143", "O144–H145"], "bonds_free_to_break_or_stay": ["Si85–N99"]}, "outcome": "One saddle was found on the path.", "values": [{"quantity": "barrier", "definition": "The energy of the saddle less that of the path's start.", "eV": {"r²SCAN+rVV10": 1.1, "CCSD(T) on a cluster": 1.37, "HSE06-D3(BJ)": 1.23, "rev-vdW-DF2": 1.04, "RPBE": 1.38, "ωB97M-V on a cluster": 1.27}, "agreement": "The slab's 3 methods with dispersion span 0.19 eV, or 17% of r²SCAN+rVV10's value.", "zero_point_term_to_add_eV": {"r²SCAN+rVV10": -0.05}}, {"quantity": "saddle's energy from the gas", "definition": "The energy of the saddle less that of the reactants apart. It's negative where the saddle lies below the gas's level.", "eV": {"r²SCAN+rVV10": 0.05, "CCSD(T) on a cluster": 0.51, "HSE06-D3(BJ)": 0.27, "rev-vdW-DF2": 0.11, "RPBE": 1.06, "ωB97M-V on a cluster": 0.35}, "agreement": "The slab's 3 methods with dispersion agree on the sign, and span 0.22 eV. RPBE, without dispersion, has the same sign as r²SCAN+rVV10.", "zero_point_term_to_add_eV": {"r²SCAN+rVV10": 0.14}}, {"quantity": "reverse barrier", "definition": "The energy of the saddle less that of the path's end.", "eV": {"r²SCAN+rVV10": 0.49, "CCSD(T) on a cluster": 0.69, "HSE06-D3(BJ)": 0.54, "rev-vdW-DF2": 0.41, "RPBE": 0.51, "ωB97M-V on a cluster": 0.65}, "agreement": "The slab's 3 methods with dispersion span 0.13 eV, or 27% of r²SCAN+rVV10's value.", "zero_point_term_to_add_eV": {"r²SCAN+rVV10": -0.12}}, {"quantity": "adsorption energy", "definition": "The energy of the path's start less that of the reactants apart. It's negative where the gas binds, before it reacts. Only places near the reacting sites were searched.", "eV": {"r²SCAN+rVV10": -1.05, "CCSD(T) on a cluster": -0.86, "HSE06-D3(BJ)": -0.96, "rev-vdW-DF2": -0.93, "RPBE": -0.32, "ωB97M-V on a cluster": -0.92}, "agreement": "The slab's 3 methods with dispersion agree on the sign, and span 0.12 eV, or 11% of r²SCAN+rVV10's value. RPBE, without dispersion, has the same sign as r²SCAN+rVV10.", "zero_point_term_to_add_eV": {"r²SCAN+rVV10": 0.19}}, {"quantity": "reaction energy", "definition": "The energy of the products apart less that of the reactants apart. It's negative where the step releases energy. The surface after was relaxed from this path's end, and may not be in its lowest form.", "eV": {"r²SCAN+rVV10": -0.01, "CCSD(T) on a cluster": 0.11, "HSE06-D3(BJ)": 0.08, "rev-vdW-DF2": 0.04, "RPBE": 0.42, "ωB97M-V on a cluster": 0.05}, "agreement": "The slab's 3 methods with dispersion lie on both sides of zero, and span 0.09 eV.", "zero_point_term_to_add_eV": {"r²SCAN+rVV10": 0.17}}, {"quantity": "reaction energy before anything leaves", "definition": "The energy of the path's end less that of the reactants apart.", "eV": {"r²SCAN+rVV10": -0.44, "CCSD(T) on a cluster": -0.18, "HSE06-D3(BJ)": -0.26, "rev-vdW-DF2": -0.3, "RPBE": 0.55, "ωB97M-V on a cluster": -0.3}, "agreement": "The slab's 3 methods with dispersion agree on the sign, and span 0.18 eV, or 41% of r²SCAN+rVV10's value. RPBE, without dispersion, has the opposite sign to r²SCAN+rVV10.", "zero_point_term_to_add_eV": {"r²SCAN+rVV10": 0.26}}, {"quantity": "desorption energy of what leaves", "definition": "The energy of the products apart less that of the path's end. It includes the surface's relaxation afterwards, and no barrier to it was searched for.", "eV": {"r²SCAN+rVV10": 0.43, "CCSD(T) on a cluster": 0.3, "HSE06-D3(BJ)": 0.35, "rev-vdW-DF2": 0.34, "RPBE": -0.12, "ωB97M-V on a cluster": 0.35}, "agreement": "The slab's 3 methods with dispersion agree on the sign, and span 0.09 eV, or 21% of r²SCAN+rVV10's value. RPBE, without dispersion, has the opposite sign to r²SCAN+rVV10.", "zero_point_term_to_add_eV": {"r²SCAN+rVV10": -0.09}}], "rate_constants": {"about": "log₁₀ of rates in s⁻¹ over one saddle at one site, by harmonic transition-state theory. Each takes its method's energies, and r²SCAN+rVV10's quantum vibrations of the atoms that the zero-point terms cover, with those under 50 cm⁻¹ raised to that. The spread is that of the methods with dispersion. It isn't the whole error, since tunnelling, other paths, anharmonic motion and the other atoms' entropy are left out. None is given where a barrier is too low for the theory, or from a molecule that the method binds by under 3kT. They haven't been checked against measurements, and aren't rates of growth or etching.", "tables": [{"of": "From the path's start over the saddle. The molecule can desorb instead, so this doesn't rank gases by how readily they react.", "rates": [{"celsius": 25, "log10_per_second": {"r²SCAN+rVV10": -6.3, "CCSD(T) on a cluster": -10.9, "HSE06-D3(BJ)": -8.6, "rev-vdW-DF2": -5.2, "RPBE": -11.1, "ωB97M-V on a cluster": -9.1}, "spread_in_decades": 5.7}, {"celsius": 250, "log10_per_second": {"r²SCAN+rVV10": 1.1, "CCSD(T) on a cluster": -1.5, "HSE06-D3(BJ)": -0.2, "rev-vdW-DF2": 1.7, "RPBE": null, "ωB97M-V on a cluster": -0.5}, "spread_in_decades": 3.2}, {"celsius": 600, "log10_per_second": {"r²SCAN+rVV10": 4.9, "CCSD(T) on a cluster": 3.4, "HSE06-D3(BJ)": 4.2, "rev-vdW-DF2": 5.3, "RPBE": null, "ωB97M-V on a cluster": 4.0}, "spread_in_decades": 1.9}]}, {"of": "Backwards from the path's end over the saddle. The molecule can desorb instead, so this doesn't rank gases by how readily they react.", "rates": [{"celsius": 25, "log10_per_second": {"r²SCAN+rVV10": 6.2, "CCSD(T) on a cluster": 2.7, "HSE06-D3(BJ)": 5.4, "rev-vdW-DF2": 7.5, "RPBE": null, "ωB97M-V on a cluster": 3.5}, "spread_in_decades": 4.8}, {"celsius": 250, "log10_per_second": {"r²SCAN+rVV10": 8.8, "CCSD(T) on a cluster": 6.8, "HSE06-D3(BJ)": 8.3, "rev-vdW-DF2": 9.5, "RPBE": null, "ωB97M-V on a cluster": 7.3}, "spread_in_decades": 2.7}, {"celsius": 600, "log10_per_second": {"r²SCAN+rVV10": 10.1, "CCSD(T) on a cluster": null, "HSE06-D3(BJ)": 9.8, "rev-vdW-DF2": 10.6, "RPBE": null, "ωB97M-V on a cluster": 9.2}}]}]}, "notes": ["A separate search over sites and conformers found no product of this equation alone that lies more than 0.05 eV below this path's."], "states": {"about": "All of these are r²SCAN+rVV10's, unless a key names another method. An atom's number is its place in the cell, and a bonded neighbour is any atom within about 1.3 times the sum of the covalent radii, which at a saddle can be a mere contact. Energies count from the surface before the step, with any arriving gas far away. An imaginary wavenumber is from DFT's curvature along a direction that the optimiser's model gave, so its size is roughly a lower limit. Stiff vibrations are the harmonic ones above 1300 cm⁻¹, of the atoms around the reacting bonds alone. A slab's gap and edges are those of the whole thin slab at its k-points, surface states and underside included, so they aren't the material's own. Where a molecule has no bound empty level, its LUMO is a state of its box. The dipole is the whole cell's, and is positive where its positive end is on top. Bader's charges are from VASP's smooth valence density, in basins that critic2 found, and in tests lay up to 0.23 e from those of our DFT code (about 6% of Si's, and 10% of H's). ", "in_order": [{"state": "the surface before the step", "is": "a minimum", "lengths_Å": {"Si85–N99": 1.71}, "stiff_vibrations_per_cm": [2218, 3538], "bonded_neighbours_Å": {"Si85": "H133 1.48, N99 1.71, N94 1.73, N79 1.73", "N99": "H132 1.01, Si85 1.71, Si72 1.72"}, "bader_charges_e": {"Si85": 2.99, "N99": -1.99}, "gap_eV": {"r²SCAN+rVV10": 4.51, "HSE06-D3(BJ)": 4.91}, "band_edges_from_the_vacuum_eV": {"r²SCAN+rVV10": {"highest_filled": -5.15, "lowest_empty": -0.64}, "HSE06-D3(BJ)": {"highest_filled": -5.74, "lowest_empty": -0.83}}, "dipole_e_Å": -0.03, "angles_deg": {"Si85–N99–Si72": 128}}, {"state": "the first arriving gas", "is": "a molecule of HF", "lengths_Å": {"F142–H143": 0.92}, "stiff_vibrations_per_cm": [4055], "bonded_neighbours_Å": {"F142": "H143 0.92", "H143": "F142 0.92"}, "bader_charges_e": {"F142": -0.77, "H143": 0.77}, "homo_lumo_gap_eV": {"r²SCAN+rVV10": 9.72, "HSE06-D3(BJ)": 10.73}}, {"state": "the second arriving gas", "is": "a molecule of H₂O", "lengths_Å": {"O144–H145": 0.96}, "stiff_vibrations_per_cm": [1629, 3778, 3882], "bonded_neighbours_Å": {"O144": "H145 0.96, H146 0.96", "H145": "O144 0.96"}, "bader_charges_e": {"O144": -1.25, "H145": 0.62}, "homo_lumo_gap_eV": {"r²SCAN+rVV10": 7.19, "HSE06-D3(BJ)": 7.95}}, {"state": "the path's start", "is": "a minimum", "energy_eV": -1.05, "lengths_Å": {"Si85–F142": 3.55, "O144–H143": 1.54, "N99–H145": 3.29, "F142–H143": 0.97, "O144–H145": 0.97, "Si85–N99": 1.71}, "stiff_vibrations_per_cm": [1645, 2204, 3023, 3441, 3626, 3678], "bonded_neighbours_Å": {"Si85": "H133 1.48, N99 1.71, N94 1.72, N79 1.73", "N99": "H132 1.02, Si85 1.71, Si72 1.71", "F142": "H143 0.97", "H143": "F142 0.97", "O144": "H146 0.97, H145 0.97", "H145": "O144 0.97"}, "bader_charges_e": {"Si85": 3.0, "N99": -2.03, "F142": -0.82, "H143": 0.77, "O144": -1.27, "H145": 0.64, "sum over the atoms from the gas": -0.05}, "gap_eV": {"r²SCAN+rVV10": 4.58, "HSE06-D3(BJ)": 4.98}, "dipole_e_Å": -0.5}, {"state": "the saddle", "is": "a saddle", "energy_eV": 0.05, "lengths_Å": {"Si85–F142": 2.01, "O144–H143": 1.05, "N99–H145": 1.41, "F142–H143": 1.41, "O144–H145": 1.17, "Si85–N99": 1.81}, "angles_deg": {"H143–F142–Si85": 91, "N99–Si85–F142": 80, "F142–H143–O144": 150, "H145–O144–H143": 90, "O144–H145–N99": 156, "Si85–N99–H145": 90}, "imaginary_wavenumber_per_cm": 801, "stiff_vibrations_per_cm": [1597, 1611, 1742, 2212, 2447, 3324, 3420], "bonded_neighbours_Å": {"Si85": "H133 1.47, N94 1.71, N99 1.81, N79 1.82, F142 2.01", "N99": "H132 1.02, Si72 1.77, Si85 1.81", "F142": "Si85 2.01", "H143": "O144 1.05", "O144": "H146 0.99, H143 1.05, H145 1.17", "H145": "O144 1.17"}, "bader_charges_e": {"Si85": 3.01, "N99": -1.88, "F142": -0.84, "H143": 0.69, "O144": -1.31, "H145": 0.58}, "gap_eV": {"r²SCAN+rVV10": 4.56, "HSE06-D3(BJ)": 4.98}, "dipole_e_Å": -0.3}, {"state": "the path's end", "is": "a minimum", "energy_eV": -0.44, "lengths_Å": {"Si85–F142": 1.76, "O144–H143": 0.97, "N99–H145": 1.04, "F142–H143": 1.81, "O144–H145": 2.04, "Si85–N99": 1.91}, "stiff_vibrations_per_cm": [1573, 1655, 2177, 3154, 3408, 3601, 3666], "bonded_neighbours_Å": {"Si85": "H133 1.48, N94 1.72, N79 1.86, N99 1.91, F142 1.76", "N99": "H132 1.02, H145 1.04, Si72 1.81, Si85 1.91", "F142": "Si85 1.76", "H143": "O144 0.97", "O144": "H146 0.97, H143 0.97", "H145": "N99 1.04"}, "bader_charges_e": {"Si85": 3.04, "N99": -1.76, "F142": -0.88, "H143": 0.66, "O144": -1.29, "H145": 0.5}, "gap_eV": {"r²SCAN+rVV10": 4.57, "HSE06-D3(BJ)": 4.99}, "dipole_e_Å": -0.38}, {"state": "the surface after the step", "is": "a minimum", "lengths_Å": {"Si85–F142": 1.68, "N99–H145": 1.02, "Si85–N99": 2.0}, "stiff_vibrations_per_cm": [1567, 2139, 3385, 3428], "bonded_neighbours_Å": {"Si85": "H133 1.49, F142 1.68, N94 1.74, N79 1.82, N99 2.00", "N99": "H132 1.02, H145 1.02, Si72 1.78, Si85 2.00", "F142": "Si85 1.68", "H145": "N99 1.02"}, "bader_charges_e": {"Si85": 3.05, "N99": -1.7, "F142": -0.87, "H145": 0.47}, "gap_eV": {"r²SCAN+rVV10": 4.56, "HSE06-D3(BJ)": 4.97}, "band_edges_from_the_vacuum_eV": {"r²SCAN+rVV10": {"highest_filled": -5.47, "lowest_empty": -0.91}, "HSE06-D3(BJ)": {"highest_filled": -6.04, "lowest_empty": -1.07}}, "dipole_e_Å": -0.29}, {"state": "the leaving gas", "is": "a molecule of H₂O", "lengths_Å": {"O144–H143": 0.96}, "stiff_vibrations_per_cm": [1630, 3778, 3881], "bonded_neighbours_Å": {"H143": "O144 0.96", "O144": "H146 0.96, H143 0.96"}, "bader_charges_e": {"H143": 0.62, "O144": -1.23}, "homo_lumo_gap_eV": {"r²SCAN+rVV10": 7.2, "HSE06-D3(BJ)": 7.95}}]}, "structures": {"about": "Positions in Å of the reacting groups and the atoms that hold them, with the vacuum along +z. The minima and saddles are r²SCAN+rVV10's. The slab is periodic in its plane, so two bonded atoms may be printed a cell apart.", "the path's start": "Si72 -1.16 2.40 11.57; N79 1.98 1.39 11.53; Si85 1.56 2.21 12.99; N94 2.20 3.81 13.14; N99 -0.14 2.36 12.95; H132 -0.57 2.62 13.83; H133 2.04 1.42 14.15; F142 -0.60 2.32 15.80; H143 -0.38 1.38 15.63; O144 0.02 -0.05 15.25; H145 -0.61 -0.44 14.61; H146 0.83 0.02 14.71", "the saddle": "Si72 -1.15 2.37 11.55; N79 1.95 1.41 11.57; Si85 1.66 2.21 13.17; N94 2.23 3.83 13.11; N99 -0.15 2.22 13.00; H132 -0.52 2.85 13.72; H133 2.50 1.24 13.90; F142 1.11 2.44 15.09; H143 0.58 1.13 15.12; O144 0.07 0.34 14.65; H145 -0.23 1.06 13.78; H146 0.75 -0.23 14.22", "the path's end": "Si72 -1.19 2.39 11.51; N79 1.92 1.40 11.60; Si85 1.70 2.18 13.28; N94 2.24 3.81 13.09; N99 -0.19 2.25 13.00; H132 -0.52 2.93 13.69; H133 2.63 1.20 13.88; F142 1.17 2.42 14.93; H143 0.45 0.81 15.37; O144 0.00 0.04 14.98; H145 -0.42 1.35 13.47; H146 0.69 -0.38 14.46"}, "notes_on_the_results": {"doubts": ["Another proposed path, which might be lower, came to nothing in DFT. It reacted in another way first."]}, "run_times": ["search for the lowest product with the learned potential PET-MAD and D3(BJ), 3 runs (143 to 146 atoms): 422 to 464 s each on 16 vCPUs (AMD EPYC, Intel Xeon).", "search for the step's paths with the learned potential PET-MAD and D3(BJ) (146 atoms): 10,671 s on 16 vCPUs (AMD EPYC).", "starts for a second search with the learned potential PET-MAD and D3(BJ) (146 atoms): 364 s on 8 vCPUs (AMD EPYC).", "searches for saddles and their ends with a learned potential, and not DFT (146 atoms): 120 s on one shared H100.", "single points on a second search's paths with the learned potential PET-MAD and D3(BJ) (146 atoms): 221 s on 4 vCPUs (AMD EPYC).", "first guesses at the step's saddles with the learned potential PET-MAD and D3(BJ) (143 atoms): 370 s on 16 vCPUs (Intel Xeon).", "relaxations with a learned potential, and not DFT (143 atoms): 48 s on one shared H100.", "checks of the proposed structures with the learned potential PET-MAD and D3(BJ) (143 atoms): 28 s on 8 vCPUs (Intel Xeon).", "search for adsorbed complexes with the learned potential PET-MAD and D3(BJ), 2 runs (146 atoms): 711 to 917 s each on 16 vCPUs (AMD EPYC, Intel Xeon).", "single points of a molecule or a capped cluster in HSE06-D3(BJ), ωB97M-V, r²SCAN+rVV10, in a triple-zeta basis, in PySCF, 8 runs (2 to 19 atoms): 8 to 120 s each on 8 vCPUs (AMD EPYC).", "CCSD(T) of a molecule or a capped cluster in a triple-zeta basis, with MP2 in a quadruple-zeta one, in PySCF, 5 runs (2 to 16 atoms): 5 to 190 s each on 8 vCPUs (AMD EPYC, Intel Xeon).", "CCSD(T) of a molecule or a capped cluster in a triple-zeta basis, with MP2 in a quadruple-zeta one, in PySCF, 3 runs (19 atoms): 293 to 320 s each on 16 vCPUs (AMD EPYC, Intel Xeon)."]}